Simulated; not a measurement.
{"formula": "Ag2SiSe3", "space_group": "Cc", "property": "Seebeck coefficient against doping and temperature", "of": {"carriers": "electrons"}, "method": {"name": "Boltzmann equation at a constant relaxation time, on HSE06's bands with spin–orbit coupling, as our own script fitted them to its levels and r²SCAN's", "program": "The DFT code and BoltzTraP2 26.3.1", "known_error": "In our only tests with gaps over 1 eV in r²SCAN, on three oxides and TiCoSb, whose gaps reach 2.2 eV, it fell short of all 14 measured coefficients, typically by a third."}, "notes": ["BoltzTraP2 interpolated the bands from 288 k-points that symmetry leaves distinct, and misses further points near the edges by about 1 meV.", "Each mass is that of one parabolic band with as many electrons and the same conductivity or Seebeck coefficient.", "The values without an axis are for grains of all orientations side by side. In so low a symmetry the axes are the conductivity's principal ones, which are found anew at each doping and temperature.", "While one sign of carrier conducts, the coefficient depends on how the relaxation time changes with energy, and not on its length. The second set of values has scattering in proportion to the density of states, which in doped crystals missed measurements by more, nearly always falling short, and sometimes had the wrong sign.", "Doping only moves the Fermi level in the static crystal's bands, which is crude at 10²¹ per cm³. Phonon drag and polarons are left out, and whether the crystal can be so doped or so heated isn't calculated.", "The remaining notes are on the crystal's structure and ground state.", "r²SCAN+rVV10 puts Cu's and Ag's filled d levels too high, so such a compound's gap is typically 0.6 to 1.1 eV too narrow, and can close."], "caution": "Some of these results are doubtful; see the notes after them.", "structure": {"cell": {"a": 6.525, "b": 12.855, "c": 6.593, "beta": 91.05}, "sites": [["Ag", "4a", 0.1171, 0.1327, 0.1661], ["Ag", "4a", 0, 0.2659, 0.5], ["Si", "4a", 0.5052, 0.0734, 0.5328], ["Se", "4a", 0.1658, 0.439, 0.3517], ["Se", "4a", 0.1146, 0.2755, 0.8966], ["Se", "4a", 0.1638, 0.0666, 0.5377]], "relaxed_in": "r²SCAN+rVV10", "starting_structure": "a calculated one from the Open Quantum Materials Database"}, "values": {"net_doping_per_cm3": [1e+18, 1e+19, 1e+20, 1e+21], "seebeck_coefficient_microvolt_per_K": {"300 K": [-298, -124, -33, null], "600 K": [-389, -200, -65, null], "900 K": [-444, -252, -98, null]}, "seebeck_coefficient_with_scattering_by_density_of_states_microvolt_per_K": {"300 K": [-248, -87, -13, null], "600 K": [-336, -152, -27, null], "900 K": [-387, -196, -44, null]}, "seebeck_coefficient_by_axis_microvolt_per_K": {"best conducting": {"300 K": [-298, -124, -33, null], "600 K": [-388, -200, -67, null], "900 K": [-445, -253, -103, null]}, "second": {"300 K": [-299, -125, -33, null], "600 K": [-390, -201, -64, null], "900 K": [-444, -252, -94, null]}, "third": {"300 K": [-298, -124, -31, null], "600 K": [-388, -199, -62, null], "900 K": [-443, -250, -96, null]}}, "conductivity_over_relaxation_time_1e18_per_ohm_m_s": {"300 K": [0.13, 1.2, 10, null], "600 K": [0.12, 1.2, 9.9, null], "900 K": [0.11, 1.1, 9.4, null]}, "conductivity_over_relaxation_time_by_axis_1e18_per_ohm_m_s": {"best conducting": {"300 K": [0.16, 1.5, 12, null], "600 K": [0.15, 1.4, 12, null], "900 K": [0.14, 1.4, 12, null]}, "second": {"300 K": [0.13, 1.2, 10, null], "600 K": [0.12, 1.2, 10, null], "900 K": [0.11, 1.1, 9.5, null]}, "third": {"300 K": [0.099, 0.95, 7.6, null], "600 K": [0.093, 0.91, 7.4, null], "900 K": [0.087, 0.85, 7.0, null]}}, "fermi_level_above_the_conduction_band_bottom_eV": {"300 K": [-0.02, 0.07, 0.32, null], "600 K": [-0.1, 0.04, 0.31, null], "900 K": [-0.21, -0.01, 0.29, null]}, "conductivity_mass_in_electron_masses": {"300 K": [0.22, 0.23, 0.28, null], "600 K": [0.23, 0.24, 0.29, null], "900 K": [0.25, 0.25, 0.3, null]}, "seebeck_mass_in_electron_masses": {"300 K": [0.22, 0.22, 0.23, null], "600 K": [0.22, 0.22, 0.24, null], "900 K": [0.23, 0.23, 0.25, null]}, "highest_power_factor_over_relaxation_time_1e10_W_per_m_K2_s": {"300 K": 1.9, "600 K": 5.2, "900 K": 9.7}, "doping_at_that_power_factor_per_cm3": {"300 K": 9e+18, "600 K": 2e+19, "900 K": 3e+20}, "seebeck_coefficient_at_that_power_factor_microvolt_per_K": {"300 K": -134, "600 K": -138, "900 K": -70}, "with_a_coefficient_of_at_least_100_microvolt_per_K": {"highest_power_factor_over_relaxation_time_1e10_W_per_m_K2_s": {"900 K": 9.4}, "doping_at_that_power_factor_per_cm3": {"900 K": 5e+19}, "seebeck_coefficient_at_that_power_factor_microvolt_per_K": {"900 K": -133}}, "gap_of_these_bands_eV": 1.98}, "ground_state": {"method": "r²SCAN+rVV10", "program": "dft", "energy_above_hull_meV_per_atom": 10, "magnetic_order": "none"}, "notes_on_the_results": {"notes": ["The bands are r²SCAN's, corrected by a fit to HSE06's own levels at 40 k-points. Near the edges the fit misses a point that is left out of it by about 6 meV, on average.", "The bands have a gap of 1.98 eV, against a gap of 1.49 eV in r²SCAN with spin–orbit coupling.", "Within 0.3 eV of their bottom, the conduction bands have minima at Γ (one valley).", "A null Seebeck coefficient at one doping is where the Fermi level would lie over 0.5 eV beyond the gap, which wasn't calculated.", "The highest power factor is sought among the dopings of 10¹⁷ to 10²¹ per cm³ that give the coefficient the carriers' own sign, and leave the Fermi level within 0.5 eV of the gap. At 900 K it is still rising at one of those limits. At 900 K its coefficient is under 100 μV/K in size, so the carriers' own conduction of heat would leave a poor thermoelectric.", "The remaining notes are on the crystal's structure and ground state.", "The crystal's relaxation moved far from the starting structure."]}, "run_times": {"this_property": ["r²SCAN single point, 2 runs (12 atoms): 12 s (36 k-points) and 37 s (144 k-points) on 4 vCPUs (AMD EPYC).", "r²SCAN single point with band energies (12 atoms, 36 k-points, bands at 92 k-points): 15 s on 16 vCPUs (AMD EPYC).", "r²SCAN single point with band energies (12 atoms, 36 k-points, bands at 30 k-points): 27 s on 4 vCPUs (AMD EPYC).", "r²SCAN+SOC single point with band energies, 9 runs (12 atoms, 36 k-points): from 22 s (bands at 5 k-points) to 2.4 min (bands at 88 k-points) on 16 vCPUs (Intel Xeon), summing to 8.0 min.", "Gaussian-process model of a hybrid's correction to the bands, 3 runs: 2 to 3 s each on 4 vCPUs (AMD EPYC), summing to 7 s.", "HSE06+SOC single point with band energies, 5 runs (12 atoms, 3×3×3 k-mesh, bands at 6 k-points, light settings): 2.2 to 4.2 min each on 32 vCPUs (Intel Xeon), summing to 16 min.", "BoltzTraP2, band interpolation and Boltzmann transport (12 atoms, 14 bands, 288 irreducible k-points): 14 s on 4 vCPUs (AMD EPYC).", "BoltzTraP2, band interpolation and search for valleys (12 atoms, 14 bands, 288 irreducible k-points): 9 s on 4 vCPUs (AMD EPYC).", "Together these used 11 vCPU-hours."]}}